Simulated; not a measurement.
{"formula": "Rb2YOs3O12", "space_group": "R-3m", "property": "relaxed structure and formation energy", "method": {"name": "r²SCAN", "program": "dft", "known_error": "On oxides and halides in our tests, it missed measured formation enthalpies by 0.07 eV per atom and volumes by 1% on average. Its competing phases and elements may have used any of our builds. Put on one zero, their energies agreed within 0.13 meV per atom in nine of ten, but about one magnetic run in fifty ended in another state."}, "notes": ["The values with spin–orbit coupling rest on a further run, with no atom moved and the spins started along c. All the others leave it out.", "The hull is built from a list of measured and predicted phases of these elements, in the same method. Most of those were relaxed by a learned potential and then loosely by DFT, which in a few left the potential's cell as it was.", "In our tests the cohesive energies of 22 transition metals missed by 0.4 eV per atom on average, and a compound carries its elements' errors in proportion.", "The states at the Fermi level are averaged over about 0.1 eV.", "A label such as O1 counts that element's sites, in the structure's order.", "The formation energy is relative to bcc Rb, hcp Y (ferromagnetic in r²SCAN, unlike the real metal; the moments lower that metal by about 40 meV per Y atom), hcp Os and O₂ molecules.", "Our list of phases has no other structure of this formula, so none was compared.", "Without a U, r²SCAN can turn an insulating oxide or halide with moments into a metal.", "r²SCAN can give a metal moments that are too large, or that the real one lacks, and can choose the wrong order."], "caution": "Some of these results are doubtful; see the notes after them.", "values": {"formation_energy_eV_per_atom": -1.641, "energy_above_hull_meV_per_atom": 68, "cohesive_energy_eV_per_atom": 5.2, "band_gap_eV": 0.0, "states_at_fermi_level_per_eV_per_atom": 0.44, "unenhanced_sommerfeld_coefficient_mJ_per_K2_per_mol_of_atoms": 1.04, "density_g_per_cm3": 6.05, "volume_Å3_per_atom": 15.59, "magnetic_order": "ferromagnetic", "kind_of_order_is_decided_in_this_method": false, "net_moment_μB_per_formula_unit": 1.8, "formation_energy_with_spin_orbit_eV_per_atom": -1.65, "band_gap_with_spin_orbit_eV": 0.0, "states_at_fermi_level_with_spin_orbit_per_eV_per_atom": 0.36, "dimensions_of_bonding": 3, "is_polar": false, "nearest_neighbours_Å": {"Os–O": 1.85, "Y–O": 2.24, "Rb–O": 3.19}, "neighbours": {"Rb": "15 O at 3.19 to 3.65 Å [3 more O at 4.15 Å]", "Y": "6 O at 2.24 Å [YO₆ octahedron]", "Os": "6 O (2 at 1.85 and 4 at 1.90 Å) [OsO₆ octahedron]", "O1": "2 Os at 1.90 Å (145° apart) and 2 Rb at 3.27 and 3.49 Å", "O2": "1 Os at 1.85 Å, 1 Y at 2.24 Å and 3 Rb (1 at 3.19 and 2 at 3.65 Å)"}, "shortest_distances_of_other_pairs_Å": {"Os–Os": 3.63, "Y–Os": 3.72}, "lowest_mixture_of_other_formulas": [{"formula": "RbOsO4", "space_group": "I4_1/a", "share_of_atoms": 0.667, "formation_energy_eV_per_atom": -1.397, "structure_is_by_analogy": true}, {"formula": "YOsO4", "space_group": "P-1", "share_of_atoms": 0.333, "formation_energy_eV_per_atom": -2.334, "structure_is_from": "our own calculations"}], "energy_above_that_mixture_meV_per_atom": 68}, "structure": {"cell": {"a": 7.252, "c": 18.476}, "sites": [["Rb", "6c", 0, 0, 0.3836], ["Y", "3a", 0, 0, 0], ["Os", "9d", 0.5, 0, 0.5], ["O", "18h", 0.1264, 0.8736, 0.176], ["O", "18h", 0.1477, 0.8523, 0.9324]], "relaxed_in": "r²SCAN", "before_relaxation": {"source": "a calculated one from the Alexandria database", "space_group": "R-3m", "cell": {"a": 7.34, "c": 18.756}, "sites": [["Rb", "6c", 0, 0, 0.3801], ["Y", "3a", 0, 0, 0], ["Os", "9d", 0.5, 0, 0.5], ["O", "18h", 0.1265, 0.8735, 0.1765], ["O", "18h", 0.1466, 0.8534, 0.9323]]}}, "notes_on_the_results": {"notes": ["DFT reaches this structure both by itself and after a learned potential has taken the relaxation's first steps. No distortion of lower symmetry was looked for, except any that an order of spins or orbitals brings, so the crystal may be unstable against one.", "Through its 6 O, Y shares corners with 6 Os. Through its 6 O, Os shares corners with 2 Y and 4 Os (Os–O–Os 145°). That count leaves out Rb.", "The magnetic order is undecided, since the lowest states are too close to rank with confidence."]}, "run_times": {"relaxation_and_ground_state": ["The learned potential PET-MAD, first guess at the structure, which DFT may not use (18 atoms): 13 s on 4 vCPUs (AMD EPYC).", "r²SCAN single point, 4 runs (18 atoms): from 10 s (4×4×4 k-mesh, light settings) to 14 s (3×3×3 k-mesh, spin-polarised) on 4 vCPUs (Intel Xeon), summing to 50 s.", "r²SCAN single point, 11 runs (spin-polarised): from 14 s (18 atoms, 4×4×4 k-mesh, light settings) to 79 s (36 atoms, 200 k-points) on 16 vCPUs (Intel Xeon), summing to 7.3 min.", "r²SCAN relaxation, 12 runs (spin-polarised): from 10 s (18 atoms, 4×4×4 k-mesh, 5 steps) to 3.8 min (36 atoms, 72 k-points, 8 steps) on 16 vCPUs (Intel Xeon), summing to 15 min.", "r²SCAN single point with band energies (18 atoms, 400 k-points, bands at 101 k-points, spin-polarised): 42 s on 16 vCPUs (Intel Xeon).", "r²SCAN single point with density of states (18 atoms, 4×4×4 k-mesh, 8×8×8 k-mesh for the density of states, spin-polarised): 22 s on 16 vCPUs (Intel Xeon).", "r²SCAN+SOC single point with density of states (18 atoms, 4×4×4 k-mesh, 8×8×8 k-mesh for the density of states): 60 s on 16 vCPUs (Intel Xeon).", "Together these used 6.5 vCPU-hours."]}}